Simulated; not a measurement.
{"formula": "Li4Sn3O8", "space_group": "R-3m", "property": "effective masses", "method": {"name": "r²SCAN without spin–orbit coupling or phonons, as the bare bands' conductivity masses, averaged over each edge's carriers at 300 K", "program": "The DFT code and BoltzTraP2 26.3.1", "known_error": "We have no test on bands as narrow as its holes', whose masses depend strongly on the functional, and whose real carriers often hop as small polarons, while in our tests the electrons' masses of 12 semiconductors were 8% off HSE06's."}, "notes": ["A carrier's mass is the harmonic mean over directions.", "The distance to the next band is the least at one k-point, among the states within 0.1 eV of the edge.", "Coordinates of k are in the reciprocal axes of the conventional cell.", "The remaining notes are on the crystal's structure and ground state.", "The gap in r²SCAN is typically 20 to 30% too narrow, by our tests."], "values": {"electron_mass_mₑ": 0.39, "electron_masses_by_direction_mₑ": {"in the ab plane": 0.35, "along c": 0.51}, "electron_density_of_states_mass_mₑ": 0.39, "effective_density_of_conduction_states_at_300_K_per_cm3": 6.1e+18, "conduction_bottom_at": "Γ", "distance_to_the_next_conduction_band_eV": 2.59, "hole_mass_mₑ": 5.3, "hole_masses_by_direction_mₑ": {"in the ab plane": 9.8, "along c": 2.7}, "hole_density_of_states_mass_mₑ": 22, "effective_density_of_valence_states_at_300_K_per_cm3": 2.6e+21, "valence_top_at": "near k = (0, 0.23, 0.38)", "distance_to_the_next_valence_band_eV": 0.0}, "structure": {"cell": {"a": 6.171, "c": 15.474}, "sites": [["Li", "3a", 0, 0, 0], ["Li", "3b", 0, 0, 0.5], ["Li", "6c", 0, 0, 0.3602], ["Sn", "9d", 0.5, 0, 0.5], ["O", "6c", 0, 0, 0.2389], ["O", "18h", 0.1602, 0.8398, 0.0954]], "relaxed_in": "r²SCAN", "starting_structure": "a calculated one, made by putting other elements into a structure from the Materials Project or the Crystallography Open Database and relaxing it with the learned potential PET-OMat"}, "ground_state": {"method": "r²SCAN", "program": "dft", "energy_above_hull_meV_per_atom": 56, "magnetic_order": "none"}, "notes_on_the_results": {"notes": ["The valence band comes within 0.02 eV of its top at Γ too."]}, "run_times": {"this_property": ["r²SCAN single point with band energies, 2 runs (15 atoms, 4×4×4 k-mesh): 6 s (bands at 1 k-point) and 12 s (bands at 44 k-points) on 4 vCPUs (Intel Xeon).", "r²SCAN single point with band energies, 5 runs (15 atoms, 4×4×4 k-mesh): from 4 s (bands at 263 k-points) to 18 s (bands at 320 k-points) on 16 vCPUs, summing to 52 s.", "BoltzTraP2, band interpolation and Boltzmann transport (15 atoms, 7 bands, 623 irreducible k-points): 25 s on 4 vCPUs (AMD EPYC).", "Together these used 17 vCPU-minutes."]}}